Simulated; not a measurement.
{"formula": "YCu3Ga2", "space_group": "Cmmm", "property": "optical response and colour of a metal", "method": {"name": "r²SCAN", "program": "dft", "known_error": "In our tests on 21 metals, its reflectance near 633 nm missed the measured one by 4 percentage points in the median, but by 19 to 28 in copper, TiN and AuAl₂, and in an earlier test by 38 in VN."}, "notes": ["The spectrum is that of independent particles, without local fields or spin–orbit coupling. The free electrons' damping isn't calculated, but taken as 0.1 eV. The transitions between bands are smeared by 0.1 eV, and their lifetimes, which would smooth peaks and dips, are left out.", "A reflectance is a flat surface's at normal incidence, and the colour is that of its mirror reflection in daylight. They and ε are means over polarisations. The film is free-standing and has that mean ε, and the sunlight is AM1.5G. The sphere is far smaller than the wavelength, and a value for a range is a mean over photon energy. The dip is the lowest clear local minimum from 390 to 750 nm, and its place is only rough.", "r²SCAN puts the filled d bands of Cu too high, so any transitions from them begin too low, in a true metal by some tenths of an eV.", "The lowest plasmon is taken as the first energy at which ε₁ rises through zero with an ε₂ under 2, or under 5 if that zero is sharp. The strongest peak of energy loss can lie far higher. Over 8 eV ε₁ often grazes zero, so the plasmon can be many eV wide, and another zero could have counted. Its energy hasn't been tested against measurement."], "caution": "The crystal's structure or ground state is in some doubt; see the notes after the results.", "structure": {"cell": {"a": 5.181, "b": 8.74, "c": 4.096}, "sites": [["Y", "2a", 0, 0, 0], ["Cu", "2c", 0.5, 0, 0.5], ["Cu", "4i", 0, 0.3377, 0], ["Ga", "4f", 0.25, 0.25, 0.5]], "relaxed_in": "r²SCAN", "starting_structure": "a calculated one, made by putting other elements into a structure from the Materials Project or the Crystallography Open Database and relaxing it with the learned potential PET-OMat"}, "values": {"unscreened_plasma_energy_of_free_electrons_eV": 5.88, "least_unscreened_plasma_energy_over_polarisations_eV": 5.69, "polarisation_of_plasmon_and_onset": "none, as they are those of the mean ε", "lowest_plasmon_eV": 14.53, "interband_onset_eV": null, "reflectance_percent": {"450 nm": 45, "550 nm": 54, "633 nm": 52, "650 nm": 52}, "permittivity_at_633_nm": {"ε1": -1.3, "ε2": 16}, "dip_in_reflectance": {"wavelength_nm": 390, "reflectance_percent": 44}, "interband_ε2": {"0.5 eV": 63, "0.75 eV": 27, "1 eV": 13, "1.25 eV": 13, "1.5 eV": 12, "2 eV": 16, "3 eV": 11, "5 eV": 8.4}, "plasmonic_quality_−ε1/ε2_at_633_nm": 0.08, "colour_CIELAB": {"L*": 77, "a*": -2, "b*": 7, "C*": 7}, "sunlight_absorbed_by_an_opaque_piece_percent": 39, "daylight_through_a_10_nm_film_percent": 29, "width_of_hyperbolic_range_eV": 0.0, "absorption_of_a_small_sphere_in_water_um2_per_um3": {"400 to 700 nm": 19, "700 to 1350 nm": 7.6}, "mean_interband_ε2_from_800_to_2500_nm": 22}, "ground_state": {"method": "r²SCAN", "program": "dft", "energy_above_hull_meV_per_atom": 0, "magnetic_order": "none"}, "notes_on_the_results": {"notes": ["The free electrons' plasma energy is 5.88 eV (6.1 along a, 5.7 along b and 5.8 along c). The mean ε₁ first rises through zero at 3.11 eV, but with an ε₂ of 11 that is too damped to count as a plasmon. The lowest zero that is sharp, or has little loss, is the plasmon at 14.53 eV.", "Up to 8 eV, the mean ε₂ of the transitions between bands has a local peak of 16 at 2.0 eV. It is already over 1 at 0.3 eV, the lowest energy that is looked at, so no onset is given. A clear window, in which it stays under 1 just above the plasmon, is looked for only where the plasmon lies under 5 eV.", "At 633 nm, by axis, ε is 1.7 + 14i along a, −5.5 + 16i along b and 0.02 + 18i along c. Depending on the polarisation, it reflects 46% along a, 58% along b and 52% along c, a contrast of 12 points.", "The absorption of a small sphere of it in water has no strong, clear peak between 0.5 and 5 eV, but rises to 63 μm² per μm³ by 5 eV. The sphere's plasmon needs ε₁ near −3.5 and a small ε₂.", "From 2.61 eV to 4.09 eV, ε₁ is negative for one polarisation and positive for another, and that is the widest of several such stretches. But to count as hyperbolic it has to be larger in size than ε₂ in both, and no such range is 0.05 eV wide. Within that stretch it comes nearest at 3.15 eV, where ε is −3.7 + 12i along a, 2.9 + 9.5i along b and 1.3 + 12i along c.", "The remaining notes are on the crystal's structure and ground state.", "Learned potentials relaxed some other structures of this formula and put them higher, and DFT didn't calculate them, so one may still be lower."]}, "run_times": {"this_property": ["r²SCAN single point with independent-particle optics (6 atoms, 672 k-points, 34 empty bands): 16 min on 4 vCPUs (AMD EPYC)."]}}